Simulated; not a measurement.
{"material": "amorphous SiO₂/largely crystalline HfO₂ with an oxide layer of 75% Ge and 25% Pm", "family": "dipole layers between amorphous silica and largely crystalline hafnia", "design": {"dopant": "Ge", "codopant": "Pm", "share": 25}, "added_cations_1e14_per_cm2": {"Ge": 5.44, "Pm": 1.81}, "method": "Learned potentials made this structure. NEP89 quenched the two films, and PET-MAD relaxed them, and then, with every mass set to 25 u, melted the middle of the stack at 5000 K, held it at 3200 K for 4.5 ps, cooled it to 1400 K in 9 ps and then to 100 K, and relaxed it. r²SCAN in our DFT code at 500 eV (PAW, Γ point, dipole correction) then relaxed it for up to 12 steps, towards 0.12 eV/Å. Atoms tagged 0 stayed where the potentials put them, and those tagged 2 moved as one body. The undoped stacks' and crystalline oxides' values were calculated beforehand in our DFT code, with the same PAW files. A threshold shift is the vacuum step of a blank, which is the same stack with a layer of HfO₂, less this stack's. The learned potential is poor for open 4f shells, so it melted La in place of Pm, and only the DFT relaxation tells the two apart. There Pm is trivalent, with its 4f electrons held in the core, so their levels are left out of the gap.", "check_against_measurements": "This method missed its check: for six elements, differences between mean shifts were 0.32 V off, where 0.25 was allowed and predicting no change gives 0.44. That supports a large change's direction, and not its size. The other quantities are unchecked. No measured shift was compared for Ge. No measured shift was compared for Pm.", "limits": "There is no silicon channel, gate metal or fixed charge, and the layer was put at the interface by hand. The potentials have no explicit long-range electrostatics. PET-MAD's energies favour large dipoles more than r²SCAN's do, so it probably exaggerates differences between layers. The slab's free faces can set its gap. The melt's height is fixed by an assumed volume for each oxide, which the added thickness mostly repeats.", "note": "This is one small glass. Its step scatters from glass to glass by 0.6 to 1.2 V, depending on the layer, so only the mean of many is a prediction. A state's shares are as our DFT code divides it among the atoms, and another division would give other shares.", "caution": "Some of these results are doubtful; see the notes after them.", "zero_of_the_shifts": "The blank only adds HfO₂ to HfO₂, which should shift nothing, yet its vacuum step lies 0.26 ± 0.05 V from that of the stack with no layer, for an unknown cause. So the zero of these shifts is unsure by about that much, and those from the blank were mostly more negative than the measured ones. This layer's mean shift is negative from the blank and positive from the stack with no layer, so the calculation doesn't show which way it moves a threshold.", "threshold_shift_of_all_cells_V": {"mean": -0.128, "standard_error": 0.075, "cells": 126, "mean_from_the_stack_with_no_layer": 0.147}, "r2SCAN": {"vacuum_step_hafnia_less_silica_eV": -0.419, "slab_gap_eV": 3.926, "highest_filled_state_shares": {"O": 0.96, "Si": 0.0, "Hf": 0.04, "Ge": 0.0, "Pm": 0.0}, "lowest_empty_state_shares": {"O": 0.58, "Si": 0.05, "Hf": 0.1, "Ge": 0.15, "Pm": 0.11}, "threshold_shift_V": -0.349, "largest_force_left_eV_per_angstrom": 0.199, "dopants": {"Ge": {"effective_coordination_number": 4.14, "oxygen_bond_angstrom": 1.78, "share_of_its_oxygens_on_Si": 0.26, "share_of_its_oxygens_on_Hf": 0.61}, "Pm": {"effective_coordination_number": 5.11, "oxygen_bond_angstrom": 2.425, "share_of_its_oxygens_on_Si": 0.55, "share_of_its_oxygens_on_Hf": 0.27}}, "Si_O_Si_bridges": 43, "oxygens_on_one_Si": 10, "O_O_bonds": 0}, "structure_from_the_learned_potentials": {"cell_angstrom": [10.5, 10.5, 29.0], "elements": "O Si Si O O Si Si O O Si O O O O O O Si Si O O O O O Si O O O O O Si O O Si Si Si O O O O O Si O Si O O Si O Si O O O O O O Si Si Si O Si O Si O O O O O Si Si Si O O O O O Hf O O O O O Hf O Hf O Hf O O O O Hf O O O O O Hf O Hf Hf O Hf O O Hf Hf O O O O Hf O O Hf O O Hf Hf O Hf Hf O Hf Hf O O O Hf O O O O Hf O Hf O O Hf Hf O O O O O O O Ge O Pm Ge O Pm O O O O O Ge O Ge O O Ge O O O O Ge", "tags": "10001001011011011111001100001111101001110010110010011001110010110010011122221221212122121122222112222121121211221221121211111121211221122211111111111111111111111111111", "positions_angstrom": [[1.019, 5.591, 12.75], [0.858, 0.258, 6.436], [0.683, 7.931, 6.089], [0.767, 7.976, 7.719], [6.914, 10.396, 11.865], [5.648, 7.048, 6.343], [1.409, 3.101, 6.502], [4.885, 5.416, 12.272], [6.904, 7.275, 5.291], [2.338, 0.571, 13.342], [0.933, 3.064, 10.543], [8.52, 2.298, 7.964], [4.46, 10.228, 10.961], [5.748, 7.992, 11.518], [2.857, 6.079, 7.808], [1.067, 1.193, 14.112], [1.866, 6.808, 12.129], [8.073, 10.208, 13.018], [8.849, 7.508, 11.12], [2.299, 9.24, 9.73], [10.346, 3.455, 6.243], [1.143, 9.414, 5.555], [1.956, 0.276, 11.794], [9.99, 8.62, 11.299], [4.306, 6.373, 5.687], [8.108, 4.556, 6.742], [7.948, 8.412, 7.376], [8.141, 2.042, 5.491], [7.428, 9.195, 14.069], [7.642, 2.546, 9.329], [9.666, 5.045, 10.8], [2.298, 6.387, 10.578], [5.563, 6.411, 11.207], [8.178, 8.204, 5.755], [5.92, 9.505, 10.932], [1.36, 10.481, 7.959], [1.685, 6.778, 5.561], [3.05, 1.545, 9.884], [6.433, 9.381, 9.394], [0.852, 8.046, 11.9], [8.206, 0.493, 6.044], [6.148, 6.028, 7.491], [9.988, 3.495, 11.135], [6.993, 0.261, 7.139], [3.041, 7.225, 13.172], [2.924, 0.003, 10.535], [1.627, 2.932, 8.089], [8.802, 3.104, 6.568], [10.169, 9.262, 9.808], [5.395, 8.51, 7.072], [6.852, 3.969, 8.994], [8.765, 2.646, 10.522], [4.749, 6.27, 9.78], [9.749, 0.4, 6.559], [2.838, 5.842, 6.214], [2.178, 2.884, 9.565], [8.5, 6.096, 10.484], [10.271, 9.472, 15.441], [6.639, 9.308, 7.808], [1.596, 1.596, 5.868], [0.198, 4.561, 13.685], [2.412, 4.269, 5.929], [7.045, 5.709, 11.078], [6.416, 1.759, 9.961], [9.667, 7.594, 5.565], [8.064, 9.692, 5.05], [3.251, 5.774, 9.411], [0.899, 9.18, 8.81], [7.376, 5.182, 8.06], [8.392, 6.13, 8.871], [10.126, 3.37, 12.724], [3.27, 4.117, 9.72], [4.588, 6.57, 22.139], [4.258, 8.319, 23.95], [3.11, 10.07, 23.524], [7.067, 4.82, 23.904], [9.421, 2.809, 19.183], [9.511, 8.323, 23.947], [7.11, 10.073, 21.944], [0.549, 7.772, 17.622], [0.446, 1.32, 22.417], [2.909, 1.04, 16.14], [5.703, 4.819, 22.425], [8.708, 7.894, 18.795], [3.113, 3.07, 23.521], [1.815, 4.825, 23.9], [8.698, 1.002, 13.808], [7.116, 6.564, 21.942], [2.745, 9.924, 18.887], [6.182, 10.038, 19.559], [4.586, 3.07, 22.131], [4.584, 10.073, 22.139], [9.837, 6.574, 22.134], [1.814, 1.32, 23.89], [9.51, 4.825, 23.95], [1.033, 10.086, 19.725], [5.509, 8.166, 20.193], [8.366, 6.57, 23.527], [5.701, 1.322, 22.429], [9.508, 1.316, 23.945], [8.364, 3.071, 23.532], [6.984, 5.612, 15.907], [1.86, 3.074, 21.938], [4.905, 2.966, 19.506], [1.758, 2.696, 16.091], [7.116, 3.071, 21.946], [0.912, 1.474, 20.319], [9.836, 3.074, 22.142], [3.361, 4.327, 19.765], [1.536, 3.357, 19.669], [9.83, 10.07, 22.129], [7.069, 8.32, 23.896], [7.38, 6.544, 17.819], [1.86, 10.067, 21.937], [1.865, 6.57, 21.937], [8.674, 1.734, 17.654], [4.442, 6.342, 19.753], [4.255, 1.325, 23.95], [6.345, 9.6, 15.656], [3.112, 6.569, 23.525], [5.453, 6.181, 18.126], [7.96, 3.758, 20.057], [10.201, 6.643, 19.228], [8.109, 0.184, 16.362], [0.458, 4.932, 20.233], [9.372, 5.202, 14.377], [0.451, 4.824, 22.423], [2.816, 6.916, 18.749], [1.817, 8.322, 23.894], [2.923, 9.734, 13.956], [0.432, 8.231, 20.3], [8.364, 10.069, 23.526], [7.067, 1.324, 23.905], [9.264, 9.163, 17.198], [8.339, 5.577, 19.512], [4.257, 4.816, 23.944], [0.45, 8.324, 22.419], [5.699, 8.321, 22.425], [5.503, 1.241, 20.352], [5.805, 4.73, 20.351], [6.794, 2.941, 18.68], [3.817, 3.452, 15.582], [7.816, 0.188, 18.886], [3.041, 9.054, 16.549], [8.216, 3.18, 16.336], [4.636, 2.205, 14.635], [5.262, 10.188, 17.719], [5.145, 2.97, 11.42], [8.566, 4.79, 15.872], [1.206, 4.02, 14.775], [4.923, 5.474, 14.695], [5.659, 3.258, 13.645], [10.272, 0.026, 18.254], [3.521, 1.734, 13.258], [3.617, 1.911, 18.466], [7.334, 8.276, 16.829], [3.558, 0.255, 17.556], [2.654, 6.786, 15.715], [2.274, 7.628, 17.266], [5.489, 0.808, 15.13], [5.031, 8.058, 14.974], [10.042, 0.619, 14.911], [9.249, 5.786, 17.174], [9.428, 9.72, 12.283], [10.358, 1.752, 16.25], [1.384, 3.587, 17.75], [3.289, 8.243, 14.748]]}, "structure_after_r2SCAN": {"cell_angstrom": [10.5, 10.5, 29.0], "elements": "O Si Si O O Si Si O O Si O O O O O O Si Si O O O O O Si O O O O O Si O O Si Si Si O O O O O Si O Si O O Si O Si O O O O O O Si Si Si O Si O Si O O O O O Si Si Si O O O O O Hf O O O O O Hf O Hf O Hf O O O O Hf O O O O O Hf O Hf Hf O Hf O O Hf Hf O O O O Hf O O Hf O O Hf Hf O Hf Hf O Hf Hf O O O Hf O O O O Hf O Hf O O Hf Hf O O O O O O O Ge O Pm Ge O Pm O O O O O Ge O Ge O O Ge O O O O Ge", "tags": "10001001011011011111001100001111101001110010110010011001110010110010011122221221212122121122222112222121121211221221121211111121211221122211111111111111111111111111111", "positions_angstrom": [[0.8, 5.503, 12.789], [0.858, 0.258, 6.436], [0.683, 7.931, 6.089], [0.767, 7.976, 7.719], [6.882, 10.355, 11.796], [5.648, 7.048, 6.343], [1.409, 3.101, 6.502], [4.854, 5.289, 12.198], [6.904, 7.275, 5.291], [2.29, 0.38, 13.238], [0.928, 2.995, 10.558], [8.52, 2.298, 7.964], [4.444, 10.166, 10.916], [5.703, 7.923, 11.503], [2.857, 6.079, 7.808], [0.966, 1.02, 13.883], [1.73, 6.638, 12.126], [7.976, 10.128, 12.993], [8.883, 7.43, 11.104], [2.342, 9.156, 9.643], [10.346, 3.455, 6.243], [1.143, 9.414, 5.555], [1.901, 0.141, 11.678], [9.983, 8.573, 11.309], [4.306, 6.373, 5.687], [8.108, 4.556, 6.742], [7.948, 8.412, 7.376], [8.141, 2.042, 5.491], [7.233, 9.106, 13.962], [7.609, 2.53, 9.33], [9.618, 4.927, 10.722], [2.184, 6.225, 10.575], [5.533, 6.338, 11.182], [8.178, 8.204, 5.755], [5.891, 9.431, 10.912], [1.36, 10.481, 7.959], [1.685, 6.778, 5.561], [3.051, 1.499, 9.869], [6.436, 9.334, 9.387], [0.836, 7.965, 11.902], [8.206, 0.493, 6.044], [6.148, 6.028, 7.491], [9.951, 3.393, 11.112], [6.993, 0.261, 7.139], [2.938, 6.955, 13.162], [2.923, -0.073, 10.469], [1.627, 2.932, 8.089], [8.802, 3.104, 6.568], [10.196, 9.263, 9.841], [5.395, 8.51, 7.072], [6.852, 3.969, 8.994], [8.766, 2.513, 10.481], [4.686, 6.252, 9.773], [9.749, 0.4, 6.559], [2.838, 5.842, 6.214], [2.163, 2.834, 9.566], [8.494, 6.036, 10.46], [10.08, 9.298, 15.207], [6.639, 9.308, 7.808], [1.596, 1.596, 5.868], [0.052, 4.399, 13.726], [2.412, 4.269, 5.929], [7.026, 5.687, 11.037], [6.348, 1.786, 9.956], [9.667, 7.594, 5.565], [8.064, 9.692, 5.05], [3.206, 5.718, 9.413], [0.899, 9.18, 8.81], [7.376, 5.182, 8.06], [8.394, 6.136, 8.851], [10.007, 3.256, 12.697], [3.276, 4.052, 9.722], [3.956, 6.505, 22.006], [3.626, 8.255, 23.817], [2.477, 10.005, 23.391], [6.435, 4.755, 23.77], [8.937, 2.789, 19.037], [8.879, 8.258, 23.814], [6.477, 10.009, 21.811], [0.153, 7.452, 17.436], [-0.186, 1.255, 22.284], [2.735, 0.79, 15.84], [5.07, 4.754, 22.292], [8.198, 7.791, 18.564], [2.48, 3.005, 23.388], [1.182, 4.761, 23.767], [8.572, 0.896, 13.833], [6.483, 6.499, 21.809], [2.333, 9.909, 18.702], [5.823, 10.058, 19.535], [3.953, 3.005, 21.998], [3.952, 10.008, 22.006], [9.205, 6.509, 22.001], [1.181, 1.255, 23.757], [8.878, 4.761, 23.817], [0.647, 9.957, 19.613], [4.982, 8.178, 20.109], [7.733, 6.506, 23.394], [5.068, 1.258, 22.296], [8.876, 1.251, 23.812], [7.732, 3.006, 23.399], [6.662, 5.2, 15.808], [1.228, 3.009, 21.804], [4.262, 2.919, 19.349], [1.708, 2.55, 16.137], [6.484, 3.006, 21.813], [0.331, 1.336, 20.154], [9.204, 3.009, 22.009], [2.687, 4.124, 19.622], [0.843, 3.273, 19.566], [9.198, 10.006, 21.996], [6.437, 8.255, 23.763], [6.957, 6.342, 17.611], [1.228, 10.002, 21.804], [1.232, 6.505, 21.804], [8.602, 1.397, 17.588], [4.058, 6.396, 19.638], [3.622, 1.26, 23.817], [6.124, 9.392, 15.552], [2.48, 6.504, 23.392], [5.02, 6.272, 17.968], [7.379, 3.633, 19.869], [9.642, 6.528, 19.132], [7.775, -0.133, 16.447], [-0.161, 4.874, 20.14], [9.221, 4.976, 14.458], [-0.181, 4.76, 22.29], [2.371, 6.822, 18.688], [1.185, 8.257, 23.761], [2.837, 9.489, 13.778], [-0.112, 8.155, 20.152], [7.732, 10.005, 23.393], [6.434, 1.26, 23.772], [9.022, 8.796, 16.858], [7.75, 5.493, 19.432], [3.625, 4.751, 23.812], [-0.182, 8.259, 22.286], [5.066, 8.257, 22.292], [4.869, 1.172, 20.19], [5.118, 4.712, 20.232], [6.098, 3.099, 18.539], [3.691, 3.302, 15.487], [7.385, 0.448, 18.992], [2.606, 8.813, 16.398], [8.069, 2.822, 16.266], [4.519, 2.047, 14.551], [4.944, 9.992, 17.622], [5.006, 2.876, 11.397], [8.306, 4.465, 15.868], [1.097, 3.78, 14.74], [4.696, 5.282, 14.581], [5.502, 3.141, 13.567], [9.859, -0.29, 18.098], [3.462, 1.556, 13.14], [3.183, 1.861, 18.026], [7.227, 7.861, 16.338], [3.262, 0.09, 17.364], [2.437, 6.494, 15.64], [1.897, 7.34, 17.119], [5.364, 0.647, 15.027], [4.804, 7.826, 14.971], [10.037, 0.474, 14.746], [8.868, 5.495, 17.196], [9.36, 9.633, 12.302], [10.329, 1.47, 16.173], [0.902, 3.446, 17.642], [3.073, 8.028, 14.711]]}, "notes_on_the_results": {"known_limit": "Where our DFT code holds a lanthanide's 4f shell in the core, it uses pslibrary's PAW files with an added f projector. That projector was set by agreement with VASP, so a repeat in VASP isn't wholly independent. "}, "run_times": ["melt and quench of 2 cells with the learned potential PET-MAD, 64 runs (167 atoms): 2,065 to 4,726 s each on 4 vCPUs (AMD EPYC, Intel Xeon).", "r²SCAN relaxation in our DFT code, 127 runs (167 atoms): 105 to 1,175 s each on 16 vCPUs (AMD EPYC, Intel Xeon).", "HSE06 single point in our DFT code, 4 runs (167 atoms): 451 to 855 s each on 16 vCPUs (AMD EPYC)."]}